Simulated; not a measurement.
{"formula": "Y3RuSi3", "space_group": "C2/m", "property": "magnetic ground state among collinear orders", "method": {"name": "r²SCAN", "program": "dft", "known_error": "On metals with no moment on V to Ni or in an f shell in our tests, it told rightly whether a magnet has a net moment or is an antiferromagnet in 4 of 7, gave moments to 7 of 18 that have no magnetic order, and made weak magnets' moments several times too large. Its competing phases and elements may have used any of our builds. Put on one zero, their energies agreed within 0.13 meV per atom in nine of ten, but about one magnetic run in fifty ended in another state."}, "notes": ["The moments are spins alone, and a site's is that within a sphere whose radius is about 0.4 of its atom's shortest bond.", "A label such as Y1 counts that element's sites, in the structure's order."], "caution": "Some of these results are doubtful; see the notes after them.", "structure": {"cell": {"a": 10.62, "b": 4.224, "c": 13.585, "beta": 111}, "sites": [["Y", "4i", 0.0213, 0, 0.3761], ["Y", "4i", 0.103, 0, 0.9209], ["Y", "4i", 0.2452, 0, 0.2279], ["Ru", "4i", 0.2525, 0, 0.5857], ["Si", "4i", 0.3601, 0, 0.4571], ["Si", "4i", 0.3901, 0, 0.9251], ["Si", "4i", 0.4475, 0, 0.7614]], "relaxed_in": "r²SCAN", "starting_structure": "a calculated one from the Alexandria database"}, "values": {"magnetic_order": "antiferromagnetic", "kind_of_order_is_decided_in_this_method": true, "net_moment_μB_per_formula_unit": 0.0, "site_moments_μB": {"Y1": [0.01, -0.01], "Y2": [0.11, -0.11], "Y3": [0.06, -0.06], "Ru": [0.02, -0.02], "Si2": [0.01, -0.01], "Si3": [0.02, -0.02]}, "list_of_orders": [{"order": "spins opposed in all of the Y2–Y3 pairs at 3.52 Å, none of the Y2–Y2 pairs at 3.74 Å and none of the Y3–Y3 pairs at 7.44 Å", "energy_meV_per_magnetic_atom": -6.1}, {"order": "the ground state's order (spins opposed in all of the Y2–Y3 pairs at 3.52 Å, none of the Y2–Y2 pairs at 3.74 Å and all of the Y3–Y3 pairs at 7.44 Å)", "energy_meV_per_magnetic_atom": -6.0}, {"order": "spins opposed in all of the Y2–Y2 pairs at 3.74 Å", "energy_meV_per_magnetic_atom": -2.1}, {"order": "parallel spins", "energy_meV_per_magnetic_atom": 0}]}, "ground_state": {"method": "r²SCAN", "program": "dft", "energy_above_hull_meV_per_atom": 0}, "notes_on_the_results": {"notes": ["By their coarse meshes of k-points, the list's energies can be several meV off.", "Learned potentials relaxed some other structures of this formula and put them higher, and DFT didn't calculate them, so one may still be lower.", "Spins are opposed in all of the Y2–Y3 pairs at 3.52 Å and in all of the Y2–Y2 pairs at 3.57 Å. Each spin is spread over several atoms or lies between them. The spin density's absolute value adds up to 0.65 μB per formula unit, and the moments within atomic spheres, without their signs, to 0.23. The state that counts as parallel spins has a net moment of 0.46 μB per formula unit. DFT often gives a metal weak moments that the real one lacks, so this one's may not be real.", "This is the lowest state found from 17 collinear starts. The list's distances and energies, per magnetic atom, are from rougher runs with fewer k-points, on the structure relaxed from parallel spins. With the full k-points, and relaxed only where that promised a gain, this state lies 4.9 meV per magnetic atom below parallel spins. Relaxing this order promised next to no gain, so its structure is the one to which the parallel start relaxed. Most of the moment lies outside the spheres of the atoms that count as magnetic, so these energies aren't couplings between those atoms' spins. The list leaves out the starts that lost their opposed spins, or that were compared only on other k-points, and some higher states. With the full k-points, the start that is lowest in the list ends 0.1 meV per magnetic atom above this order, before either is relaxed. The atoms that count as magnetic here are 2/3 of the Y."]}}